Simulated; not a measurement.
{"formula": "SrAg4Zn2", "space_group": "I4/mmm", "property": "electric field gradients and quadrupole couplings", "method": {"name": "r²SCAN", "program": "dft", "known_error": "In our tests on 74 crystals, 83 quadrupole couplings of various elements lay typically 10% from the measured ones, and within 25% four times in five, though small ones can be far off."}, "notes": ["The gradients are for atoms at rest. Vzz is the tensor's principal value of largest size. A coupling is the size of eQVzz/h, for the isotope's tabulated quadrupole moment Q (Stone, IAEA, INDC(NDS)-0833, 2021)."], "caution": "Some of these results are doubtful; see the notes after them.", "values": {"sites": {"Sr": {"Vzz_1e21_V_per_m2": -1.64, "asymmetry": 0.0, "isotope": "87Sr", "quadrupole_coupling_size_MHz": 12.1, "highest_NQR_line_MHz": 2.02}, "Ag": {"Vzz_1e21_V_per_m2": 6.8, "asymmetry": 0.66}, "Zn": {"Vzz_1e21_V_per_m2": 0.26, "asymmetry": 0.0, "Vzz_axis": "along c (towards a neighbouring Zn)", "isotope": "67Zn", "quadrupole_coupling_size_MHz": 0.773, "highest_NQR_line_MHz": 0.232}}}, "structure": {"cell": {"a": 7.099, "c": 5.345}, "sites": [["Sr", "2a", 0, 0, 0], ["Ag", "8h", 0.3048, 0.3048, 0], ["Zn", "4d", 0, 0.5, 0.25]], "relaxed_in": "r²SCAN", "starting_structure": "a calculated one from the Alexandria database"}, "ground_state": {"method": "r²SCAN", "program": "dft", "energy_above_hull_meV_per_atom": 48, "magnetic_order": "none"}, "notes_on_the_results": {"notes": ["At Zn, a coarser mesh of k-points changes the gradient by 8%.", "At Sr and Ag, a coarser mesh of k-points may change the gradient by up to a quarter, or by 0.04 × 10²¹ V/m² where it is small.", "The remaining notes are on the crystal's structure and ground state.", "The crystal's relaxation began in space group Immm with 7 atoms in the primitive cell, and ended within 0.03 Å of the higher symmetry of space group I4/mmm."]}, "run_times": {"this_property": ["r²SCAN single point with electric field gradients (7 atoms, 2,880 k-points): 13 s on 16 vCPUs (AMD EPYC).", "r²SCAN single point with electric field gradients (7 atoms, 1,372 k-points): 22 s on 4 vCPUs (AMD EPYC).", "Together these used 4.9 vCPU-minutes."]}}